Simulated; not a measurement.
{"formula": "VO(PO4)", "space_group": "P4/n", "property": "refractive index and optical absorption", "method": {"name": "r²SCAN+rVV10 by independent particles, moved to HSE06's gap, without excitons, local fields, phonons or spin–orbit coupling", "program": "dft", "known_error": "In our tests on 54 crystals with direct gaps over 1.2 eV, it missed the refractive index measured below the gap by 3% on average, while Abbe numbers were about a quarter too high, and absorption near the edge was often only half the measured."}, "notes": ["Local fields would lower the index and the absorption most for light polarised perpendicular to its layers. In our tests on four layered semiconductors, that index less the one within the layers was 0.2 to 0.6 too high, so a large birefringence may be half the real one, and a small one many times too small or of the wrong sign.", "The onsets share the error of HSE06's gap. In our tests on 25 oxides of early transition metals to which it gave 2 to 4 eV, HSE06 missed the measured gap, mostly an edge of absorption, by 0.4 eV on average, and was usually too wide.", "The remaining notes are on the crystal's structure and ground state.", "The gap in r²SCAN+rVV10 is typically 20 to 30% too narrow, by our tests."], "structure": {"origin_choice": 2, "cell": {"a": 6.16, "c": 4.156}, "sites": [["V", "2c", 0.25, 0.25, 0.1235], ["P", "2a", 0.25, 0.75, 0], ["O", "2c", 0.25, 0.25, 0.7458], ["O", "8g", 0.0487, 0.7272, 0.7844]], "relaxed_in": "r²SCAN+rVV10", "starting_structure": "a calculated one from the Materials Project"}, "values": {"refractive_index_at_long_wavelengths": 2.04, "electronic_permittivity": 4.18, "refractive_index_at_589_nm": 2.13, "refractive_index_at_589_nm_by_polarisation": {"across c": 2.17, "along c": 2.06}, "birefringence_at_long_wavelengths": 0.057, "birefringence_at_589_nm": 0.111, "abbe_number": 15, "onset_of_direct_absorption_at_1_per_μm_eV": 3.4, "onset_above_band_gap_eV": 0.3, "onset_of_direct_absorption_at_10_per_μm_eV": 3.62, "direct_absorption_at_589_nm_per_μm": 0, "efficiency_of_an_ideal_solar_cell_0.5_μm_thick_by_direct_absorption_percent": 1.6}, "ground_state": {"method": "r²SCAN+rVV10", "program": "dft", "energy_above_hull_meV_per_atom": 21, "magnetic_order": "none"}, "notes_on_the_results": {"notes": ["Every transition is moved up by 1.32 eV, which makes the least direct gap 3.38 eV, as in HSE06. The band gap in HSE06 is 3.10 eV, and without phonons nothing is absorbed between the two.", "The transition across r²SCAN+rVV10's least direct gap, at Γ, is forbidden or nearly so: its Kane energy 2|p|²/m is under 0.01 eV. No transition at that point up to 3.0 eV higher has a mean Kane energy of 1 eV.", "Some polarisation reaches 1 per μm at 3.39 eV, and at 3.71 eV all of them do, a spread of 0.32 eV. By axis, it is first reached at 3.39 eV across c and 3.71 eV along c.", "Up to 10 eV, the mean ε₂, smoothed, has peaks of 4.6 at 4.3 eV, 4.1 at 6.5 eV, 5.6 at 7.6 eV and 3.7 at 8.7 eV.", "Sunlight (AM1.5G) offers 1.3 mA/cm² above the band gap of 3.10 eV, of which a film 500 nm thick on a mirror, with no reflection at its front, absorbs 0.6. With only the radiative loss of a perfect absorber with that gap, a film's efficiency would be 1.6%.", "The remaining notes are on the crystal's structure and ground state.", "The crystal lies 21 meV per atom above another structure of this formula, one from the Materials Project in space group P4/n too but with its atoms arranged differently."]}, "run_times": {"this_property": ["HSE06 single point with band energies (14 atoms, 54 k-points, bands at 1 k-point): 11 s on 16 vCPUs (AMD EPYC).", "r²SCAN+rVV10 single point with independent-particle optics, 2 runs (14 atoms, 128 k-points): 13 s (1 k-point for the optics, 30 empty bands) and 1.9 min (48 empty bands) on 4 vCPUs (AMD EPYC).", "Together these used 11 vCPU-minutes."]}}